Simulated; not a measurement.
{"material": "amorphous Ni₅₄Ti₂₇Zr₁₉", "nominal_atomic_percent": {"Ni": 54.0, "Ti": 27.0, "Zr": 19.0}, "how_its_cells_were_made": "The learned potential PET-MAD-S 1.6 cooled 6 melts of about 100 atoms (starting temperature 1800 to 1900 K) at 14 to 15 K/ps, with its pressure corrected to DFT's, to 45% of their starting temperature, and then to 300 K in a few ps. VASP, in r²SCAN at one k-point, without spin, then relaxed each glass's atoms and volume at 0 K. So fast a quench leaves more disorder than a real glass has, and the composition may really crystallise or unmix.", "cell": "Number 3 of 6. One cell's values scatter about the glass's.", "atoms_in_the_cell": {"Ni": 54, "Ti": 27, "Zr": 19}, "structure": {"method": "A learned potential's quench, relaxed in r²SCAN by VASP.", "cubic_cell_side_angstrom": 11.29, "positions_angstrom": {"Ni": [[11.16, 3.19, 0.13], [7.62, 7.96, 5.39], [6.91, 5.04, 8.64], [5.14, 5.32, 10.49], [2.63, 10.88, 7.6], [5.03, 0.79, 6.46], [9.67, 8.26, 9.99], [8.37, 1.67, 8.82], [2.58, 10.91, 10.28], [7.06, 3.84, 0.76], [6.18, 1.76, 1.52], [8.3, 1.99, 2.86], [1.49, 7.52, 1.47], [1.81, 2.54, 1.51], [8.9, 3.94, 9.99], [5.98, 5.92, 1.65], [7.66, 1.17, 6.27], [4.52, 9.67, 7.09], [10.63, 6.57, 3.52], [4.16, 2.62, 5.01], [8.16, 6.69, 2.6], [6.29, 6.31, 4.09], [0.43, 9.83, 1.74], [10.88, 2.34, 2.44], [3.84, 9.29, 3.96], [3.51, 6.1, 1.18], [6.74, 8.73, 7.49], [3.88, 1.9, 2.78], [9.42, 10.21, 0.44], [3.79, 3.14, 9.75], [2.63, 8.66, 8.78], [10.15, 8.0, 5.66], [10.41, 10.5, 5.13], [4.59, 0.9, 9.0], [0.66, 0.3, 8.89], [5.66, 9.84, 0.52], [1.77, 6.2, 4.09], [9.96, 0.78, 7.23], [0.04, 0.6, 0.13], [3.32, 4.35, 3.27], [7.76, 8.52, 0.91], [0.44, 7.13, 8.7], [8.16, 11.09, 4.26], [6.93, 0.23, 10.56], [5.14, 7.75, 5.58], [10.48, 4.08, 4.36], [2.47, 6.5, 7.77], [10.59, 4.85, 8.17], [7.96, 3.45, 4.94], [0.81, 0.39, 3.85], [4.55, 4.55, 8.12], [0.13, 3.05, 6.62], [4.88, 11.0, 2.61], [2.07, 4.41, 10.98]], "Ti": [[7.36, 10.95, 1.86], [3.27, 0.09, 4.86], [10.08, 0.07, 2.54], [5.19, 7.6, 0.05], [9.07, 8.83, 3.7], [8.77, 3.6, 7.24], [9.61, 10.92, 9.48], [2.11, 0.26, 1.89], [6.14, 10.12, 5.36], [2.84, 8.25, 6.11], [2.57, 6.72, 10.37], [9.82, 1.76, 4.87], [6.7, 0.01, 8.1], [7.36, 9.07, 9.84], [8.73, 9.91, 6.71], [6.61, 5.76, 6.41], [6.12, 1.27, 4.11], [1.96, 1.9, 10.48], [4.47, 0.67, 0.3], [1.76, 4.45, 8.55], [3.3, 9.15, 1.36], [8.85, 5.8, 4.91], [4.6, 9.84, 9.54], [5.97, 3.05, 6.66], [10.79, 2.45, 9.0], [0.83, 0.62, 6.26], [3.81, 6.94, 3.4]], "Zr": [[0.75, 9.26, 10.6], [8.98, 6.95, 7.91], [1.56, 2.83, 4.33], [6.32, 2.78, 9.78], [0.39, 5.86, 6.09], [1.0, 5.0, 2.01], [7.73, 6.11, 10.91], [10.95, 5.6, 10.51], [3.69, 5.16, 5.83], [0.22, 9.32, 7.47], [6.01, 3.99, 3.46], [2.98, 2.17, 7.38], [0.98, 8.86, 3.95], [4.97, 7.11, 8.37], [9.19, 4.45, 2.05], [8.89, 1.81, 0.28], [10.21, 7.69, 1.25], [4.25, 3.62, 0.94], [6.15, 8.51, 2.87]]}}, "density": {"method": "The volume that VASP's r²SCAN gave after the learned potential's quench.", "known_error": "Against 31 measured amorphous metals it was 3% high on average, and its root-mean-square error in a change was 9%.", "g_per_cm3": 7.15}, "resistivity": {"method": "Calculated by the Kubo–Greenwood formula, in r²SCAN without spin, by our plane-wave PAW DFT code, at 500 eV on a shifted 3×3×3 mesh. The formula's delta function is broadened to a half-width of 0.1 eV at 1/e of its height. The conductivity is averaged over the axes. The structure is VASP's relaxed one, with no thermal motion, so the temperature enters only by the Fermi function. Spin–orbit coupling, localisation beyond the cell, and a real sample's impurities, voids and surfaces are left out.", "known_error": "It narrowly missed our bar on 93 measured amorphous metals with under 40% of Mn, Fe and Co. It was about 10% low on average, and the root-mean-square error of the logarithm was 26% (32% among films), against 53% for one constant. By a split made afterwards, the 71 that are based on transition metals give 21% against 28%, with 83% of clearly different pairs in the right order, where our bar is 85%. All ten that measure over 300 µΩ cm came out at 0.4 to 0.7 of that. Only one of the 93 held nitrogen, and none was a boride or phosphide of an early transition metal.", "at_300_k_microohm_cm": 182.0, "at_other_broadenings_microohm_cm": {"0.05 eV": 196.0, "0.2 eV": 170.0, "0.4 eV": 165.0}, "notes_on_the_results": {"cautions": ["Among the checked alloys that were calculated at 100 to 200 µΩ cm, one constant did as well as this method (22%), so a small difference from another such alloy may not be real."]}}, "density_of_states": {"method": "Our sums over the same levels, in r²SCAN without spin, by our plane-wave PAW DFT code, each broadened by exp(−x²/s²) with s = 0.15 eV, and counting both spins.", "known_error": "It wasn't checked against measurements. A measured Sommerfeld coefficient is larger than the bare one, by the electrons' coupling to vibrations and spins.", "at_the_fermi_level_per_ev_and_atom": 0.87}, "run_times": ["r²SCAN ground state and Kubo–Greenwood sums in our DFT code (100 atoms): 303 s on 16 vCPUs (AMD EPYC)."]}